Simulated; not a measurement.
{"material": "amorphous Ge₄₀Te₃₉S₂₁", "family": "selector and phase-change alloys", "design": {"base": "Ge", "second": "Te", "second_percent": 39, "third": "S", "third_percent": 21, "fourth": null, "fourth_percent": 0}, "nominal_atomic_percent": {"Ge": 40.0, "S": 21.0, "Te": 39.0}, "method": "One cell of this glass, which learned potentials quenched from the melt and DFT then relaxed. One cell's values scatter about the glass's. The melts were cooled under a load, which was chosen to bring six trial glasses near their measured densities. So fast a quench leaves more disorder than a real glass has, and the composition may really crystallise or unmix. VASP then calculated the cells in r²SCAN+rVV10 at one k-point, without spin. A cell counts as relaxed if no force is over 0.15 eV/Å. A learned potential proposes how the ions follow a strain or a field, and directions in which it slides are pinned. That can leave one cell's modulus a fifth too high. The moduli are Voigt's averages, an upper bound. Neighbours are counted within 0.4 Å of the sum of their covalent radii but not across four-membered rings, and their means are over the atoms. The mean bond length averages each kind of bond's median. The formation energy is from the elements' crystals and molecules, whose runs had their own cutoff and k-meshes, with no correction. The electrons' responses are plain r²SCAN's. The spectrum is of independent electrons on a finer mesh, with the empty bands raised by HSE06's shift. Tauc's line is fitted where α is 100,000 to 400,000 per cm. The index is at 1550 nm, from that spectrum alone. The index leaves out the defects' absorption, below the Tauc gap or under 0.25 eV in r²SCAN. A nearly gapless cell's index can be a fifth from the others'.", "check_against_measurements": {"summary": "Against measurements on chalcogenide films and glasses, this method's mean error, and its root-mean-square error in a change, were: density 3% low and 4% (32 cases, and 1 with no value); Young's modulus 14% low and 20% (32 cases); index 7% high and 11% (18 cases); dielectric constant κ 4% high and 24% (8 cases, and 2 with no value); Tauc gap 22% low and 29% (27 cases). Over amorphous materials of all sorts, they were 1% high and 2% for 50 bond lengths, and 1% high and 13% for 53 coordination numbers. Between like materials the Tauc gap did no better than predicting no change. There were too few cases to judge dielectric constant κ. No formation energy or thermal conductivity was compared.", "properties": {"density": {"bar": "met", "least_change_taken_as_resolved": "10%"}, "Young's modulus": {"bar": "missed, with an error in a change of 20%, against a bar of 13% and 44% for predicting no change", "least_change_taken_as_resolved": "22%"}, "refractive index": {"bar": "missed, with an error in a change of 11%, against a bar of 3.5% and 22% for predicting no change", "least_change_taken_as_resolved": "13%"}, "mean bond length": {"bar": "missed, with an error in a change of 2.7% among films, against a bar of 2% and 22% for predicting no change", "least_change_taken_as_resolved": "4%"}, "mean coordination number": {"bar": "missed, with an error in a change of 13% (15% among films), against a bar of 10% and 69% for predicting no change", "least_change_taken_as_resolved": "17%"}}, "failed": {"Tauc gap, between like materials": "an error in a change of 29%, against a bar of 9% and 24% for predicting no change"}}, "atoms_in_the_cell": {"Ge": 40, "S": 21, "Te": 39}, "density_g_per_cm3": 4.743, "youngs_modulus_gpa": 23.991, "mean_coordination": 2.8, "mean_bond_length_angstrom": 2.519, "formation_energy_ev_per_atom": -0.041, "static_dielectric_constant": 19.485, "refractive_index": 3.708, "tauc_gap_ev": 0.662, "bulk_modulus_gpa": 18.52, "shear_modulus_gpa": 9.341, "electronic_dielectric_constant": 11.286, "hse06_gap_between_levels_at_gamma_ev": 0.872, "failures": [], "structure_from_the_learned_potential": {"cubic_cell_side_angstrom": 14.413, "positions_angstrom": {"Ge": [[1.983, 11.198, 7.389], [2.776, 11.076, 9.802], [10.35, 9.553, 11.715], [2.76, 3.715, 11.228], [0.944, 3.426, 12.873], [8.87, 6.219, 3.202], [2.586, 14.395, 6.392], [9.788, 10.475, 3.863], [4.078, 0.552, 9.607], [4.444, 2.559, 4.035], [9.66, 0.275, 6.612], [9.076, 5.966, 12.11], [2.346, 7.165, 10.59], [4.079, 6.759, 3.614], [3.671, 11.664, 0.989], [5.715, 0.069, 0.917], [1.838, 10.465, 12.075], [9.509, 4.035, 7.9], [13.915, 3.83, 1.947], [12.505, 12.825, 7.527], [11.255, 10.661, 9.672], [12.125, 0.899, 2.612], [8.05, 12.011, 9.307], [12.378, 5.541, 2.932], [9.632, 9.385, 6.149], [7.157, 1.92, 14.404], [3.631, 7.148, 7.133], [7.314, 11.286, 2.068], [9.625, 14.231, 14.311], [13.582, 0.867, 14.099], [3.081, 9.872, 4.649], [13.338, 8.742, 2.721], [1.964, 3.816, 8.851], [5.645, 4.504, 1.712], [12.248, 5.137, 13.424], [13.083, 12.107, 12.259], [3.896, 3.917, 7.311], [1.199, 8.846, 1.442], [9.905, 2.91, 11.351], [10.284, 3.506, 5.461]], "S": [[3.684, 5.722, 11.644], [8.519, 12.346, 3.635], [3.724, 13.779, 0.193], [1.633, 9.208, 6.465], [1.278, 1.477, 13.946], [5.139, 10.961, 2.56], [10.497, 4.289, 3.234], [10.304, 12.654, 9.53], [8.84, 1.495, 1.359], [9.27, 1.587, 4.84], [5.214, 5.514, 7.997], [2.099, 7.848, 3.442], [9.918, 4.358, 13.448], [0.727, 12.057, 13.19], [4.786, 6.564, 1.489], [12.398, 2.639, 0.657], [11.326, 13.487, 5.677], [4.038, 3.001, 1.803], [13.394, 11.114, 10.281], [6.602, 4.087, 14.134], [13.25, 13.756, 1.228]], "Te": [[7.737, 9.619, 11.76], [7.286, 12.605, 14.24], [7.399, 7.43, 13.442], [11.758, 5.381, 8.351], [5.132, 1.569, 7.306], [13.271, 3.704, 11.348], [4.171, 12.1, 6.358], [0.276, 2.019, 8.02], [2.861, 0.375, 3.656], [1.524, 11.379, 2.42], [2.723, 4.898, 5.061], [1.081, 5.193, 0.41], [0.544, 8.2, 12.133], [12.518, 0.225, 11.83], [8.171, 0.942, 12.173], [4.011, 9.969, 13.465], [10.581, 1.65, 8.641], [4.785, 2.163, 11.526], [12.048, 9.884, 7.274], [5.769, 0.026, 3.542], [4.186, 8.809, 9.631], [13.27, 7.071, 4.783], [0.978, 6.18, 8.595], [11.319, 7.134, 11.4], [7.959, 4.561, 10.249], [8.043, 9.54, 8.186], [9.151, 6.843, 5.821], [4.884, 12.575, 10.34], [1.546, 0.116, 9.783], [8.683, 9.1, 1.928], [11.614, 7.363, 1.24], [11.389, 10.779, 13.76], [7.498, 13.353, 7.056], [12.268, 11.047, 3.399], [14.393, 2.048, 3.799], [6.891, 4.452, 3.954], [5.449, 8.248, 5.197], [0.348, 12.653, 5.967], [12.987, 3.924, 6.294]]}}, "structure_relaxed_by_dft": {"cubic_cell_side_angstrom": 14.414, "positions_angstrom": {"Ge": [[1.927, 11.242, 7.287], [2.722, 11.1, 9.725], [10.367, 9.688, 11.735], [2.722, 3.682, 11.191], [0.96, 3.374, 12.885], [8.93, 6.012, 2.995], [2.554, 0.041, 6.354], [9.837, 10.501, 3.908], [4.08, 0.542, 9.581], [4.448, 2.474, 3.961], [9.537, 0.292, 6.727], [8.96, 6.014, 12.253], [2.252, 7.148, 10.525], [4.15, 6.748, 3.667], [3.716, 11.613, 0.961], [5.787, 0.046, 0.936], [1.849, 10.504, 12.016], [9.176, 4.129, 7.9], [13.967, 3.801, 1.942], [12.518, 13.061, 7.574], [11.311, 10.715, 9.652], [12.105, 0.905, 2.624], [8.128, 11.764, 9.35], [12.43, 5.454, 2.985], [9.75, 9.307, 6.1], [7.22, 1.894, 0.003], [3.587, 7.126, 7.124], [7.372, 11.228, 2.061], [9.713, 14.243, 14.337], [13.584, 0.863, 14.139], [3.13, 9.846, 4.571], [13.454, 8.702, 2.828], [1.879, 3.735, 8.824], [5.698, 4.452, 1.693], [12.316, 5.52, 13.197], [13.148, 12.18, 12.266], [3.85, 3.853, 7.346], [1.219, 8.884, 1.41], [9.904, 2.997, 11.36], [10.196, 3.495, 5.512]], "S": [[3.479, 5.734, 11.756], [8.502, 12.321, 3.683], [3.829, 13.725, 0.145], [1.596, 9.264, 6.358], [1.298, 1.417, 13.958], [5.202, 10.774, 2.469], [10.589, 4.127, 3.223], [10.281, 12.685, 9.518], [8.912, 1.499, 1.377], [8.976, 1.586, 5.002], [5.051, 5.503, 8.155], [2.171, 7.808, 3.352], [10.101, 4.532, 13.513], [0.821, 12.15, 13.131], [4.864, 6.525, 1.535], [12.402, 2.598, 0.69], [11.254, 13.63, 5.734], [4.085, 2.946, 1.702], [13.432, 11.274, 10.248], [6.738, 4.08, 14.139], [13.209, 13.727, 1.237]], "Te": [[7.749, 9.757, 11.719], [7.374, 12.587, 14.261], [7.328, 7.541, 13.512], [11.549, 5.361, 8.401], [5.196, 1.562, 7.277], [13.275, 3.687, 11.367], [4.14, 12.176, 6.325], [0.129, 1.945, 8.083], [2.744, 0.376, 3.583], [1.53, 11.405, 2.334], [2.75, 4.836, 5.058], [1.129, 5.172, 0.403], [0.445, 8.298, 11.981], [12.531, 0.284, 11.839], [8.227, 0.899, 12.188], [3.964, 9.886, 13.442], [10.47, 1.784, 8.65], [4.832, 2.196, 11.455], [12.137, 10.014, 7.231], [5.673, 14.308, 3.556], [4.102, 8.781, 9.542], [13.41, 6.936, 4.84], [0.896, 6.13, 8.552], [11.044, 7.207, 11.18], [7.833, 4.582, 10.415], [8.193, 9.347, 8.135], [9.188, 6.808, 5.598], [4.873, 12.574, 10.319], [1.546, 0.138, 9.867], [8.862, 9.124, 1.91], [11.692, 7.346, 1.344], [11.502, 10.808, 13.811], [7.422, 13.316, 7.285], [12.354, 11.013, 3.556], [0.011, 2.031, 3.839], [6.96, 4.303, 3.922], [5.509, 8.253, 5.281], [0.284, 12.785, 5.938], [12.904, 3.91, 6.402]]}}, "run_times": ["melt and quench on a learned NEP in LAMMPS, and an anneal on PET-MAD-S 1.6, 6 runs (100 atoms): 1,205 to 1,273 s each on 4 vCPUs (AMD EPYC).", "r²SCAN+rVV10 relaxation in VASP, 6 runs (100 atoms): 492 to 988 s each on 16 vCPUs (AMD EPYC, Intel Xeon).", "r²SCAN response to a field in VASP, 4 runs (100 atoms): 1,440 to 4,115 s each on 16 vCPUs (AMD EPYC, Intel Xeon).", "r²SCAN+rVV10 force constants in VASP, 4 runs (100 atoms): 668 to 1,282 s each on 16 vCPUs (AMD EPYC, Intel Xeon).", "r²SCAN+rVV10 elastic constants in VASP, 6 runs (100 atoms): 814 to 1,736 s each on 16 vCPUs (AMD EPYC, Intel Xeon).", "HSE06 levels in VASP, 4 runs (100 atoms): 158 to 245 s each on 16 vCPUs (AMD EPYC, Intel Xeon).", "r²SCAN optical spectrum in VASP, 4 runs (100 atoms): 734 to 876 s each on 16 vCPUs (AMD EPYC)."]}